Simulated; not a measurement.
{"material": "amorphous Hf₇₆La₁₆Si₈ oxynitride with 44% N", "nominal_atomic_percent": {"Hf": 29.53, "La": 6.22, "N": 26.9, "O": 34.24, "Si": 3.11}, "how_its_cells_were_made": "The learned potential PET-MAD-S 1.6 cooled 6 melts of about 100 atoms (starting temperature 4300 to 4500 K) at 94 to 99 K/ps, with its pressure corrected to DFT's, to 45% of their starting temperature, and then to 300 K in a few ps. VASP, in r²SCAN+rVV10 without spin, then relaxed each glass's atoms and volume at 0 K. Springs kept the hot anions from pairing. So fast a quench leaves more disorder than a real glass has, and the composition may really crystallise or unmix.", "cell": "Number 6 of 6. One cell's values scatter about the glass's.", "atoms_in_the_cell": {"Hf": 29, "La": 6, "N": 26, "O": 34, "Si": 3}, "structure": {"method": "A learned potential's quench, last relaxed in r²SCAN+rVV10 by our DFT code.", "cubic_cell_side_angstrom": 11.062, "positions_angstrom": {"Hf": [[0.88, 8.57, 1.26], [6.1, 5.94, 0.38], [9.46, 0.18, 7.0], [4.28, 2.56, 0.35], [5.79, 5.33, 7.82], [8.37, 6.6, 8.82], [10.04, 3.03, 8.34], [2.58, 4.82, 9.04], [2.52, 9.51, 3.49], [4.09, 2.23, 7.03], [7.92, 3.19, 2.59], [1.69, 0.72, 5.67], [6.67, 1.89, 9.02], [0.08, 8.8, 6.21], [10.36, 2.83, 5.18], [8.82, 8.35, 0.49], [3.0, 6.28, 0.68], [5.19, 10.44, 6.67], [3.66, 8.11, 8.94], [7.95, 5.38, 5.13], [7.21, 0.61, 0.89], [5.13, 0.72, 3.45], [2.26, 2.12, 2.94], [2.98, 7.24, 6.02], [10.87, 5.66, 6.63], [4.05, 10.16, 0.16], [10.88, 5.36, 10.28], [0.37, 8.34, 9.2], [7.08, 2.31, 5.95]], "La": [[4.9, 4.61, 3.5], [1.42, 0.67, 9.25], [5.6, 8.31, 2.7], [10.95, 5.81, 3.15], [9.84, 11.03, 3.12], [7.68, 8.47, 5.62]], "N": [[7.08, 10.01, 7.39], [9.62, 9.88, 5.42], [9.94, 7.1, 10.17], [5.48, 10.66, 1.59], [6.87, 3.72, 4.52], [10.93, 10.04, 7.92], [3.05, 0.37, 3.82], [2.79, 2.58, 5.39], [9.17, 1.96, 1.43], [6.21, 2.25, 10.96], [8.37, 1.85, 7.86], [3.41, 4.39, 10.95], [0.63, 4.76, 8.31], [6.67, 5.65, 9.5], [5.45, 1.21, 5.54], [0.64, 9.7, 2.86], [7.34, 6.29, 6.93], [1.65, 6.58, 10.14], [3.05, 8.94, 1.51], [0.63, 4.41, 5.25], [5.15, 9.46, 9.5], [4.26, 2.39, 2.38], [10.81, 2.36, 10.07], [5.88, 3.33, 7.49], [7.16, 7.41, 1.08], [0.03, 1.67, 6.89]], "O": [[5.2, 0.87, 8.21], [1.72, 9.73, 5.48], [4.44, 7.07, 10.54], [4.65, 6.24, 1.93], [6.72, 4.47, 1.69], [4.32, 8.54, 6.96], [3.01, 0.42, 7.14], [9.22, 4.74, 9.18], [1.02, 7.02, 5.46], [1.83, 7.93, 7.67], [8.44, 10.12, 1.43], [7.84, 8.53, 9.54], [10.66, 4.3, 0.96], [10.94, 9.48, 10.83], [10.13, 7.42, 7.54], [2.97, 2.92, 8.54], [9.36, 4.06, 3.72], [10.12, 7.65, 1.84], [7.31, 0.0, 9.93], [8.8, 1.45, 5.15], [3.34, 5.26, 5.48], [0.92, 2.03, 1.45], [2.37, 9.43, 9.8], [9.36, 4.21, 6.47], [0.48, 1.58, 4.1], [3.83, 6.07, 7.96], [3.24, 0.91, 10.88], [6.7, 6.64, 4.21], [2.32, 4.17, 3.32], [9.54, 6.61, 5.01], [7.02, 1.39, 2.86], [3.58, 7.92, 4.28], [5.82, 9.81, 4.68], [1.55, 6.72, 1.98]], "Si": [[2.24, 4.13, 4.99], [10.6, 2.6, 0.7], [6.79, 9.72, 9.09]]}}, "density": {"method": "The volume that VASP's r²SCAN+rVV10 gave after the learned potential's quench.", "known_error": "It was 4% from the measured density (root mean square) in 45 oxide glasses and dense films.", "g_per_cm3": 8.59}, "thermal_conductivity": {"method": "Calculated by the harmonic theory of Allen and Feldman, in r²SCAN+rVV10 without spin, by our plane-wave PAW DFT code. That relaxed the cell's atoms again at its volume, to 0.003 eV/Å, and found its force constants by perturbation theory, at 500 eV and Γ. They were interpolated to 4×4×4 wavevectors, with the long-ranged forces of the Born charges. A mode's diffusivity sums its couplings to the others by the heat flux, and we gave that sum's delta function a Gaussian's standard deviation of 1.1 meV, which is four spacings of the lower half of the modes. The modes have Bose–Einstein statistics, and the structure is frozen at every temperature. Anharmonicity, the long free paths of sound waves, any electrons' heat and a film's interfaces are left out.", "known_error": "It usually reads low, and it failed its check on films. For about 55 bulk oxide glasses at room temperature, it gave a median 0.8 of the measured value, and 0.65 to 1.1 for eight in ten. About a quarter of those were measured as diffusivities, which we multiplied by our own heat capacities. For 19 oxide and nitride films the median was 0.8 too, but that range was 0.5 to 1.6, and it predicted the changes between one laboratory's films no better than assuming none. In–Zn and In–Ga–Zn oxides read 0.45 to 0.75, and no oxide of Hf or Zr could be checked. Other temperatures are nearly unchecked, and the cold values can be much lower still, as Si₃N₄'s was at 100 K.", "at_300_k_w_per_m_k": 0.711, "along_x_y_and_z_at_300_k_w_per_m_k": [0.715, 0.715, 0.704], "by_temperature_w_per_m_k": {"100 K": 0.373, "150 K": 0.495, "200 K": 0.59, "250 K": 0.66, "300 K": 0.711, "400 K": 0.777, "500 K": 0.813, "600 K": 0.836}}, "dielectric_response": {"method": "Perturbation theory in r²SCAN+rVV10 by our DFT code, on a shifted 2×2×2 mesh, with the ions' part from the harmonic modes at Γ. One soft mode can dominate that part in a cell.", "known_error": "These weren't themselves checked against measurements. In 356 oxide cells both constants were a median 2% above those of a method in VASP, whose static constant erred by about 25% against measured oxides. That one was 1.6 to 1.8 times too high for five of nine films with much La or Zr, and only 0.4 to 0.6 of the four highest measured constants, those of Nb₂O₅, SrTa₂O₆, LaLuO₃ and a bismuth borate.", "electronic_dielectric_constant": 5.31, "static_dielectric_constant": 23.1, "mean_born_charges_e": {"Hf": 4.68, "La": 4.37, "N": -3.19, "O": -2.64, "Si": 3.63}}, "run_times": ["r²SCAN+rVV10 relaxation, perturbation theory with a field and Allen–Feldman sums in our DFT code (98 atoms): 947 s on 16 vCPUs (AMD EPYC)."]}